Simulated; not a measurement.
{"formula": "BiSc(BO3)2", "space_group": "R-3", "property": "Bader charges", "method": {"name": "r²SCAN, with Bader's analysis of the density", "program": "our DFT code", "known_error": "In our tests on over 100 crystals, our DFT code's and VASP's mean charges of an element differed by 0.01 e in the median, and by about 0.3 e at most, in perchlorates, where our DFT code's match a calculation with all the electrons."}, "notes": ["A Bader charge is not an oxidation state: in a salt it's usually smaller, and in an alloy it also counts how the atoms share the space.", "Our own script averages the atoms' charges, and gives any maximum of the density on a bond between two like atoms of a non-metal or metalloid to those atoms.", "The values leave out spin–orbit coupling.", "The remaining notes are on the crystal's structure and ground state.", "With spin–orbit coupling a gap in r²SCAN is usually too narrow, so it needn't be nearer the real one than the gap without."], "structure": {"cell": {"a": 4.949, "c": 16.133}, "sites": [["Bi", "3a", 0, 0, 0], ["Sc", "3b", 0, 0, 0.5], ["B", "6c", 0, 0, 0.2438], ["O", "18f", 0.0341, 0.2937, 0.2448]], "relaxed_in": "r²SCAN", "starting_structure": "a calculated one, made by putting other elements into a structure from the Materials Project or the Crystallography Open Database and relaxing it with the learned potential PET-OMat"}, "values": {"mean_charges_e": {"Bi": 2.08, "Sc": 2.19, "B": 2.41, "O": -1.52}, "mean_basin_volumes_Å3": {"Bi": 17.4, "Sc": 8.4, "B": 1.6, "O": 14.2}}, "ground_state": {"method": "r²SCAN", "program": "our DFT code", "energy_above_hull_meV_per_atom": 0, "magnetic_order": "none"}, "notes_on_the_results": {"notes": ["The remaining notes are on the crystal's structure and ground state.", "Without spin–orbit coupling, a wide gap in r²SCAN of an oxide of Bi is typically within about 10% of the measured edge of absorption."]}, "run_times": {"this_property": ["Our DFT code, r²SCAN single point with Bader charges (10 atoms, 432 k-points): 12 s on 4 vCPUs (AMD EPYC)."]}}